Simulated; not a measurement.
{"formula": "CsEuZnSe3", "space_group": "Cmcm", "property": "orbital make-up of the electronic states", "method": {"name": "r²SCAN+rVV10, with Löwdin's projections of the states", "program": "our DFT code", "known_error": "In our tests on 61 crystals, our DFT code and VASP agreed within 0.05 eV on a centre and 1 point on a share nine times in ten, but another choice of orbitals often changes a share by 10 to 60% of itself, and typically moves a centre by 0.1 eV, or by 0.3 for an early metal's d and 0.7 for a metal's p."}, "notes": ["Our DFT code projects the states on free atoms' orbitals, made orthogonal by Löwdin's method, and our own script averages over energy, so counts and shares are approximate.", "A shell's centre is the mean energy of the middle 80% of its filled states, over all its element's atoms, and its marks are the means around their 10% and 90% points. Its count includes its share of the bonds, so a formally empty shell has one too.", "In our tests against measurement (in arXiv:1505.05245 and arXiv:2007.11150), r²SCAN put the d states of Zn and Cd 1.6 to 3.2 eV too high.", "Energies are from the Fermi level, and states are counted down to −12 eV, or −17 for Cs 5p, Eu 5d, Zn 3d and Se 4p. A shell may have gaps between its marks, so its centre is a mean and needn't be a level. Weight in a distant band can pull a mark far out, and the centre too.", "Densities of states are of both spins, and are converged to about 5%, except beside narrow peaks and in dips. Those at the Fermi level are averaged over about 0.1 eV, so beside a steep edge they take in its tail.", "The empty d shell of Cs isn't projected on, though those of Ca, Sr and Ba are. So the other atoms' figures take in part of that weight, and can read up to about a fifth higher than they would beside one of those three.", "The rest of the states lies in shells that aren't named, such as most elements' outer s, or in no orbital, as between the atoms. Most metals' empty p shells aren't projected on, so their neighbours' counts and shares take in part of that weight.", "The d shell of Eu is wide enough to take in part of the neighbours' states, so its weight in the filled states and at the Fermi level can be too high.", "These states are calculated without spin–orbit coupling, which would split Cs 5p, Eu 4f and Se 4p.", "The remaining notes are on the crystal's structure and ground state.", "r²SCAN puts Eu's filled 4f levels too high, which narrows the gap of a compound of divalent Eu or closes it, and its volume can be 5% too small."], "caution": "The crystal's structure or ground state is in some doubt; see the notes after the results.", "structure": {"cell": {"a": 4.204, "b": 15.626, "c": 11.234}, "sites": [["Cs", "4c", 0, 0.261, 0.25], ["Eu", "4a", 0, 0, 0], ["Zn", "4c", 0, 0.5412, 0.25], ["Se", "4c", 0, 0.9476, 0.25], ["Se", "8f", 0, 0.3786, 0.5644]], "relaxed_in": "r²SCAN+rVV10", "starting_structure": "a calculated one, made by putting other elements into a structure from the Materials Project or the Crystallography Open Database and relaxing it with the learned potential PET-OMat"}, "values": {"filled_shells": {"Cs 5p": {"electrons_per_atom": 6.0, "centre_eV": -7.96, "lower_mark_eV": -8.2, "upper_mark_eV": -7.7}, "Eu 5d": {"electrons_per_atom": 1.9, "centre_eV": null, "lower_mark_eV": null, "upper_mark_eV": -1.1}, "Eu 4f": {"electrons_per_atom": 6.5, "centre_eV": -0.82, "lower_mark_eV": -1.3, "upper_mark_eV": -0.4}, "Zn 3d": {"electrons_per_atom": 10.0, "centre_eV": -6.4, "lower_mark_eV": -6.5, "upper_mark_eV": -6.3}, "Se 4p": {"electrons_per_atom": 4.8, "centre_eV": -1.69, "lower_mark_eV": -3.6, "upper_mark_eV": -0.7}}, "states_at_the_fermi_level_per_eV_per_atom": 0.43, "mean_states_per_eV_per_atom_in_ranges_from_the_fermi_level": {"−1.5 to 0 eV": 1.52, "−0.3 to 0 eV": 0.4, "0 to 0.3 eV": 0.51, "0 to 1.5 eV": 0.11}, "shares_at_the_fermi_level_percent": {"Eu 4f": 61, "Se 4p": 35, "Eu 5d": 1, "the rest": 2}, "states_at_the_fermi_level_per_eV_per_atom_of_its_element": {"Eu 5d": 0.038, "Eu 4f": 1.58, "Zn 3d": 0.011, "Se 4p": 0.31}}, "ground_state": {"method": "r²SCAN+rVV10", "program": "our DFT code", "energy_above_hull_meV_per_atom": 22, "magnetic_order": "antiferromagnetic", "kind_of_order_is_decided_in_this_method": false}, "notes_on_the_results": {"notes": ["Part of Eu 5d lies far down, among the s bands, which pull its lower mark down to −12.1 eV, and can pull its centre too, which comes out at −3.72 eV, so neither is given as a value.", "Within 1.5 eV of the Fermi level the density of states, per eV and atom and averaged over about 0.1 eV, is highest (2.54) at −0.65 eV. It stays above half of that from −1.63 to −0.48 eV, which reaches beyond those 1.5 eV. Within 1.5 eV of the Fermi level it is lowest (0.000) at the upper end of that range.", "The remaining notes are on the crystal's structure and ground state.", "The magnetic order is undecided, since the lowest states are too close to rank with confidence.", "r²SCAN+rVV10 can choose the wrong magnetic order in a metal."]}, "run_times": {"this_property": ["Our DFT code, r²SCAN+rVV10 single point with density of states (24 atoms, 108 k-points, 480-point k-mesh for the density of states, spin-polarised): 8.1 min on 16 vCPUs (AMD EPYC)."]}}